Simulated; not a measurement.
{"material": "amorphous SiO₂/largely crystalline HfO₂ with an oxide layer of 75% Ag and 25% Ti", "family": "dipole layers between amorphous silica and largely crystalline hafnia", "design": {"dopant": "Ag", "codopant": "Ti", "share": 25}, "added_cations_1e14_per_cm2": {"Ag": 5.44, "Ti": 1.81}, "method": "Learned potentials made this structure. NEP89 quenched the two films, and PET-MAD relaxed them, and then, with every mass set to 25 u, melted the middle of the stack at 5000 K, held it at 3200 K for 4.5 ps, cooled it to 1400 K in 9 ps and then to 100 K, and relaxed it. r²SCAN at 500 eV (PAW, Γ point, dipole correction) then relaxed it for up to 12 steps, towards 0.12 eV/Å. Atoms tagged 0 stayed where the potentials put them, and those tagged 2 moved as one body. The undoped stacks' and crystalline oxides' values were calculated beforehand in the DFT code, with the same PAW files. A threshold shift is the vacuum step of a blank, which is the same stack with a layer of HfO₂, less this stack's.", "check_against_measurements": "This method missed its check: for six elements, differences between mean shifts were 0.32 V off, where 0.25 was allowed and predicting no change gives 0.44. That supports a large change's direction, and not its size. The other quantities are unchecked. No measured shift was compared for Ag. Measured with Ti alone, in other stacks: about +0.25 V for 1 nm of its oxide (Maeng et al., Applied Physics Letters 96, 082905, 2010).", "limits": "There is no silicon channel, gate metal or fixed charge, and the layer was put at the interface by hand. The potentials have no explicit long-range electrostatics. PET-MAD's energies favour large dipoles more than r²SCAN's do, so it probably exaggerates differences between layers. The slab's free faces can set its gap. The melt's height is fixed by an assumed volume for each oxide, which the added thickness mostly repeats.", "note": "This is one small glass. Its step scatters from glass to glass by 0.6 to 1.2 V, depending on the layer, so only the mean of many is a prediction. A state's shares are as the DFT code divides it among the atoms, and another division would give other shares.", "zero_of_the_shifts": "The blank only adds HfO₂ to HfO₂, which should shift nothing, yet its vacuum step lies 0.26 ± 0.05 V from that of the stack with no layer, for an unknown cause. So the zero of these shifts is unsure by about that much, and those from the blank were mostly more negative than the measured ones.", "threshold_shift_of_all_cells_V": {"mean": -0.882, "standard_error": 0.079, "cells": 122, "mean_from_the_stack_with_no_layer": -0.603}, "r2SCAN": {"vacuum_step_hafnia_less_silica_eV": -0.125, "slab_gap_eV": 2.562, "highest_filled_state_shares": {"O": 0.35, "Si": 0.02, "Hf": 0.01, "Ag": 0.62, "Ti": 0.0}, "lowest_empty_state_shares": {"O": 0.23, "Si": 0.0, "Hf": 0.03, "Ag": 0.08, "Ti": 0.65}, "threshold_shift_V": -1.736, "largest_force_left_eV_per_angstrom": 0.455, "dopants": {"Ag": {"effective_coordination_number": 2.53, "oxygen_bond_angstrom": 2.219, "share_of_its_oxygens_on_Si": 0.57, "share_of_its_oxygens_on_Hf": 0.71}, "Ti": {"effective_coordination_number": 4.18, "oxygen_bond_angstrom": 1.867, "share_of_its_oxygens_on_Si": 0.12, "share_of_its_oxygens_on_Hf": 1.0}}, "Si_O_Si_bridges": 44, "oxygens_on_one_Si": 8, "O_O_bonds": 0}, "structure_from_the_learned_potentials": {"cell_angstrom": [10.5, 10.5, 28.0], "elements": "O O O O Si O Si O O O O O Si O O Si Si Si O Si Si O O O Si O Si O O Si O O O Si O O O O O Si Si O O Si O O O O O Si Si O O O O O O Si Si O Si O O O Si Si O O Si O O Si O Hf Hf O O O O O O O O O O O O Hf O O Hf Hf O O O Hf Hf O O Hf O Hf Hf O Hf Hf Hf Hf O O Hf O Hf O O O O O O O O O O Hf O O O O Hf Hf Hf Hf O O O O Hf O Hf O O Hf O O Ag O O Ag O Ti O Ag Ti O Ag Ag O Ag O", "tags": "010011110010000101000110111100010010000011101100100010111111000110101101212112222211122112221222111211121121112222121111211121222112122222212111111111111111111", "positions_angstrom": [[7.958, 3.794, 7.413], [6.08, 8.698, 9.89], [5.118, 6.359, 5.113], [9.864, 5.05, 5.862], [2.891, 9.712, 9.305], [0.762, 2.814, 9.511], [3.141, 4.648, 10.74], [7.147, 10.108, 11.85], [9.252, 0.925, 7.565], [0.346, 1.408, 5.432], [4.659, 4.355, 11.291], [6.62, 9.999, 7.427], [1.799, 3.466, 8.376], [5.679, 4.941, 7.202], [5.818, 0.955, 5.254], [1.815, 7.469, 10.939], [1.825, 1.175, 6.109], [6.16, 8.848, 11.513], [1.164, 7.209, 6.32], [4.845, 2.131, 5.805], [5.746, 4.946, 5.569], [6.396, 3.698, 9.456], [6.444, 2.243, 11.545], [1.703, 10.051, 6.115], [0.965, 1.336, 10.141], [4.942, 9.17, 12.566], [7.872, 6.338, 11.649], [8.423, 6.749, 10.162], [5.318, 7.782, 7.443], [0.31, 5.913, 6.894], [3.46, 8.271, 5.768], [2.109, 4.145, 11.84], [8.858, 8.914, 8.594], [5.643, 9.071, 8.376], [2.711, 8.822, 10.658], [2.117, 8.838, 8.194], [7.311, 4.863, 5.105], [4.976, 3.59, 5.053], [1.847, 2.175, 7.397], [2.095, 8.552, 6.595], [9.518, 7.493, 9.223], [10.347, 10.359, 13.648], [7.83, 0.791, 9.712], [9.296, 1.217, 5.935], [7.207, 4.829, 11.671], [3.082, 3.908, 9.263], [4.357, 10.012, 8.694], [9.771, 6.56, 7.92], [8.954, 6.434, 12.798], [6.4, 3.652, 7.886], [5.002, 7.804, 5.843], [8.697, 2.614, 5.359], [0.402, 7.602, 10.112], [8.28, 0.032, 5.386], [10.352, 0.225, 9.767], [8.901, 1.538, 12.074], [2.764, 6.229, 10.484], [9.012, 0.036, 8.872], [7.566, 1.07, 11.291], [1.536, 7.45, 12.548], [6.719, 10.214, 5.79], [3.318, 1.574, 5.531], [5.481, 2.404, 7.315], [1.035, 1.348, 11.76], [10.308, 1.211, 12.848], [8.514, 4.124, 5.917], [2.386, 0.702, 9.673], [6.064, 8.851, 5.165], [6.148, 3.782, 11.025], [6.678, 7.407, 12.008], [1.253, 4.799, 7.627], [1.497, 6.675, 14.006], [6.318, 2.365, 21.123], [8.08, 9.664, 16.611], [7.782, 2.363, 22.516], [7.942, 4.336, 17.68], [10.38, 4.292, 19.267], [1.064, 5.866, 21.126], [1.065, 9.37, 21.123], [1.067, 2.369, 21.133], [9.04, 9.379, 20.925], [3.829, 7.619, 22.882], [2.087, 9.053, 18.006], [0.094, 2.522, 13.794], [0.224, 2.139, 17.398], [6.635, 4.111, 22.945], [3.792, 9.38, 20.927], [1.132, 0.415, 17.299], [10.158, 9.512, 16.981], [3.827, 4.117, 22.893], [5.205, 7.614, 21.417], [7.787, 5.862, 22.515], [7.442, 9.496, 14.793], [1.39, 7.618, 22.935], [9.043, 2.366, 20.934], [5.199, 0.616, 21.415], [6.947, 2.835, 16.937], [6.215, 9.037, 17.333], [5.683, 7.169, 15.128], [10.449, 0.618, 21.418], [5.017, 0.622, 19.272], [5.479, 9.179, 14.592], [3.884, 9.503, 18.832], [6.64, 7.613, 22.941], [3.855, 5.705, 18.786], [3.773, 1.969, 15.445], [7.787, 9.367, 22.512], [3.938, 2.398, 18.899], [2.558, 6.482, 17.332], [8.275, 7.467, 16.733], [2.537, 5.866, 22.512], [6.314, 9.365, 21.127], [2.536, 2.367, 22.52], [9.074, 4.117, 22.889], [2.549, 0.926, 18.659], [1.383, 0.616, 22.944], [7.817, 1.084, 17.014], [5.06, 5.94, 17.18], [2.611, 3.988, 18.601], [3.741, 8.598, 15.672], [9.074, 0.615, 22.89], [10.358, 7.358, 19.093], [5.05, 4.118, 19.327], [9.035, 5.745, 18.731], [6.632, 0.616, 22.941], [7.238, 6.749, 18.95], [3.825, 0.618, 22.889], [1.386, 4.12, 22.947], [10.452, 7.618, 21.413], [0.934, 3.958, 17.503], [0.74, 7.628, 17.308], [10.451, 4.115, 21.421], [4.892, 2.549, 17.107], [9.042, 5.868, 20.929], [9.079, 7.62, 22.882], [3.794, 5.863, 20.929], [2.536, 9.37, 22.51], [3.792, 2.37, 20.935], [5.199, 4.112, 21.42], [2.291, 0.715, 15.787], [6.316, 5.861, 21.13], [1.73, 3.675, 13.753], [4.564, 7.655, 19.208], [6.689, 3.249, 15.061], [3.676, 0.618, 12.413], [5.024, 0.521, 15.043], [2.212, 3.533, 15.782], [9.314, 8.496, 13.353], [10.412, 5.67, 17.042], [6.574, 7.207, 17.416], [3.026, 6.12, 14.337], [1.953, 9.626, 14.182], [3.901, 6.832, 15.816], [0.628, 5.33, 14.005], [8.63, 3.247, 14.309], [8.985, 6.038, 15.032], [0.989, 7.661, 15.184], [6.336, 5.254, 14.472], [3.41, 2.501, 13.599]]}, "structure_after_r2SCAN": {"cell_angstrom": [10.5, 10.5, 28.0], "elements": "O O O O Si O Si O O O O O Si O O Si Si Si O Si Si O O O Si O Si O O Si O O O Si O O O O O Si Si O O Si O O O O O Si Si O O O O O O Si Si O Si O O O Si Si O O Si O O Si O Hf Hf O O O O O O O O O O O O Hf O O Hf Hf O O O Hf Hf O O Hf O Hf Hf O Hf Hf Hf Hf O O Hf O Hf O O O O O O O O O O Hf O O O O Hf Hf Hf Hf O O O O Hf O Hf O O Hf O O Ag O O Ag O Ti O Ag Ti O Ag Ag O Ag O", "tags": "010011110010000101000110111100010010000011101100100010111111000110101101212112222211122112221222111211121121112222121111211121222112122222212111111111111111111", "positions_angstrom": [[7.958, 3.794, 7.413], [6.123, 8.74, 9.877], [5.118, 6.359, 5.113], [9.864, 5.05, 5.862], [2.889, 9.708, 9.31], [0.788, 2.804, 9.527], [3.17, 4.64, 10.686], [7.162, 10.182, 11.852], [9.252, 0.925, 7.565], [0.346, 1.408, 5.432], [4.697, 4.431, 11.237], [6.62, 9.999, 7.427], [1.799, 3.466, 8.376], [5.679, 4.941, 7.202], [5.818, 0.955, 5.254], [1.802, 7.428, 10.881], [1.825, 1.175, 6.109], [6.193, 8.91, 11.494], [1.164, 7.209, 6.32], [4.845, 2.131, 5.805], [5.746, 4.946, 5.569], [6.432, 3.709, 9.45], [6.426, 2.28, 11.529], [1.703, 10.051, 6.115], [0.97, 1.313, 10.149], [4.921, 9.21, 12.471], [7.873, 6.396, 11.608], [8.371, 6.754, 10.096], [5.318, 7.782, 7.443], [0.31, 5.913, 6.894], [3.46, 8.271, 5.768], [2.178, 4.09, 11.788], [8.858, 8.914, 8.594], [5.643, 9.071, 8.376], [2.677, 8.802, 10.65], [2.117, 8.838, 8.194], [7.311, 4.863, 5.105], [4.976, 3.59, 5.053], [1.847, 2.175, 7.397], [2.095, 8.552, 6.595], [9.496, 7.494, 9.208], [10.049, 10.503, 13.701], [7.823, 0.804, 9.692], [9.296, 1.217, 5.935], [7.23, 4.881, 11.655], [3.118, 3.888, 9.217], [4.357, 10.012, 8.694], [9.771, 6.56, 7.92], [9.023, 6.561, 12.68], [6.4, 3.652, 7.886], [5.002, 7.804, 5.843], [8.697, 2.614, 5.359], [0.374, 7.587, 10.104], [8.28, 0.032, 5.386], [10.36, 0.211, 9.735], [8.932, 1.698, 11.954], [2.741, 6.204, 10.394], [9.006, 0.038, 8.871], [7.588, 1.139, 11.27], [1.564, 7.364, 12.507], [6.719, 10.214, 5.79], [3.318, 1.574, 5.531], [5.481, 2.404, 7.315], [1.03, 1.22, 11.76], [10.272, 1.304, 12.829], [8.514, 4.124, 5.917], [2.391, 0.698, 9.65], [6.064, 8.851, 5.165], [6.176, 3.828, 11.013], [6.7, 7.47, 11.992], [1.253, 4.799, 7.627], [1.389, 6.558, 13.957], [6.264, 2.046, 20.934], [7.974, 9.454, 16.608], [7.729, 2.043, 22.326], [7.804, 4.177, 17.621], [10.289, 4.005, 19.103], [1.011, 5.546, 20.937], [1.012, 9.05, 20.934], [1.014, 2.049, 20.944], [8.987, 9.059, 20.736], [3.775, 7.3, 22.693], [1.995, 8.974, 17.898], [0.235, 2.595, 13.692], [0.19, 1.853, 17.226], [6.581, 3.792, 22.756], [3.738, 9.06, 20.737], [1.038, 0.149, 16.833], [10.027, 9.218, 16.85], [3.774, 3.798, 22.703], [5.151, 7.294, 21.227], [7.734, 5.543, 22.325], [7.26, 9.258, 14.804], [1.336, 7.299, 22.746], [8.99, 2.047, 20.744], [5.145, 0.296, 21.226], [6.966, 2.657, 16.738], [6.183, 8.92, 17.501], [5.254, 6.911, 14.554], [10.395, 0.299, 21.228], [4.852, 0.323, 19.087], [5.368, 8.994, 14.522], [4.023, 9.164, 18.316], [6.587, 7.294, 22.752], [3.778, 5.39, 18.655], [3.532, 1.68, 15.503], [7.734, 9.048, 22.323], [3.975, 2.145, 18.678], [2.494, 6.252, 17.287], [7.995, 7.219, 16.674], [2.484, 5.546, 22.323], [6.261, 9.045, 20.937], [2.482, 2.047, 22.331], [9.021, 3.798, 22.7], [2.864, 0.911, 17.501], [1.33, 0.296, 22.755], [7.777, 0.87, 16.907], [5.036, 5.76, 16.994], [2.55, 3.7, 18.511], [3.988, 8.396, 16.178], [9.021, 0.296, 22.701], [10.32, 7.118, 18.982], [5.039, 3.856, 19.111], [8.986, 5.5, 18.605], [6.578, 0.296, 22.752], [7.302, 6.667, 19.07], [3.772, 0.299, 22.699], [1.333, 3.8, 22.758], [10.399, 7.299, 21.224], [0.857, 3.703, 17.4], [0.724, 7.429, 17.251], [10.398, 3.796, 21.232], [4.949, 2.439, 16.878], [8.988, 5.549, 20.74], [9.026, 7.3, 22.693], [3.741, 5.544, 20.74], [2.483, 9.051, 22.321], [3.739, 2.051, 20.745], [5.146, 3.792, 21.231], [1.918, 0.443, 15.131], [6.262, 5.542, 20.941], [1.892, 3.748, 13.756], [4.628, 7.34, 18.983], [6.946, 3.142, 14.883], [4.001, 0.836, 12.398], [4.805, 0.272, 15.014], [2.142, 3.369, 15.772], [9.365, 8.603, 13.172], [10.358, 5.469, 16.918], [6.443, 7.038, 17.654], [2.841, 5.821, 14.288], [1.856, 9.57, 13.431], [3.862, 6.61, 15.759], [0.464, 5.262, 13.908], [8.914, 3.568, 14.317], [8.806, 6.268, 14.891], [1.085, 7.607, 15.136], [6.245, 5.055, 14.394], [3.53, 2.539, 13.703]]}, "run_times": ["melt and quench of 2 cells with the learned potential PET-MAD, 64 runs (159 atoms): 2,038 to 5,096 s each on 4 vCPUs (AMD EPYC, Intel Xeon).", "r²SCAN relaxation, 122 runs (159 atoms): 91 to 1,051 s each on 16 vCPUs (AMD EPYC, Intel Xeon).", "HSE06 single point, 4 runs (159 atoms): 439 to 852 s each on 16 vCPUs (AMD EPYC, Intel Xeon)."]}